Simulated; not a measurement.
{"formula": "LiEuPSe4", "space_group": "Ama2", "property": "infrared spectrum", "method": {"name": "PBEsol+U (U = 8.8 eV on Eu), from the harmonic vibrations at Γ and the Born charges", "program": "dft", "known_error": "In our tests of r²SCAN on 200 measured infrared and Raman lines of 41 crystals, half of the frequencies were within 1.6% and nine in ten within 7%, soft ones worst, but no intensity was compared with a measurement; none of those tests was in PBEsol+U."}, "notes": ["By symmetry, the optical modes are 8A2, seen in Raman spectra alone; and 10A1 + 9B1 + 12B2, seen in both Raman and infrared spectra.", "The lines are at their harmonic, transverse frequencies. Stability away from Γ wasn't calculated. Only some are described one by one, mostly the strongest. Intensities are areas, averaged over directions and for a mole of the formula as it's written. A relative one has the largest as 100, and is null where symmetry forbids the line. Brackets give the direction of the field that is absorbed. Only the main shares of the kinetic energy are given. A line with no motion named may still stretch bonds.", "The remaining notes are on the crystal's structure and ground state.", "A real form can lie above another if it is made at high pressure or temperature. DFT can also misrank two forms, as r²SCAN puts rutile above anatase, and hcp Co above bcc.", "r²SCAN can make the volume of a compound of divalent Eu 5% too small.", "r²SCAN puts europium's filled 4f states too high, so the real gap may be much wider than r²SCAN's.", "r²SCAN+rVV10 can choose the wrong magnetic order, or give one to a crystal that really has none."], "caution": "Some of these results are doubtful; see the notes after them.", "structure": {"cell": {"a": 9.753, "b": 9.846, "c": 7.33}, "sites": [["Li", "4a", 0, 0, 0], ["Eu", "4a", 0, 0, 0.4737], ["P", "4b", 0.25, 0.2098, 0.9853], ["Se", "4b", 0.25, 0.0233, 0.1617], ["Se", "4b", 0.25, 0.3912, 0.1626], ["Se", "8c", 0.0594, 0.2091, 0.8185]], "relaxed_in": "r²SCAN+rVV10", "starting_structure": "a calculated one from the Materials Project"}, "values": {"infrared_active_lines": 31, "strongest_line_cm-1": null}, "ground_state": {"method": "r²SCAN+rVV10", "program": "dft", "energy_above_hull_meV_per_atom": 70, "magnetic_order": "antiferromagnetic"}, "notes_on_the_results": {"notes": ["Perturbation theory here doesn't take r²SCAN+rVV10 with spin, so the crystal was relaxed again in PBEsol+U, with a U of 8.8 eV on Eu. These results are for that crystal, and the structure that is given is the one from which it began. The new cell is 0.9% smaller, and its gap on the k-mesh is 1.00 eV. In r²SCAN+rVV10 the gap is only 0.12 eV, under the 0.3 eV that we ask of an infrared spectrum. So the spectrum's numbers are only as calculated, and none but the number of lines counts as a value.", "The Born charges, as means over directions and each element's atoms, are 1.12 for Li, 2.60 for Eu, 2.30 for P and −1.50 for Se.", "The polar mode at 7 cm⁻¹ is so soft that it would need more k-points than we allow.", "The lowest vibration at Γ, at 7 cm⁻¹, is too near zero to tell whether the crystal would distort.", "The remaining notes are on the crystal's structure and ground state.", "Another structure of this formula, one built by analogy with a form of LiEuPS₄, in space group I4_1/acd, lies 42 meV per atom below the crystal."]}, "run_times": {"this_property": ["PBEsol+U single point (28 atoms, 16 k-points, spin-polarised): 98 s on 4 vCPUs (AMD EPYC).", "PBEsol+U single point (28 atoms, 54 k-points, spin-polarised): 1.9 min on 16 vCPUs (AMD EPYC).", "PBEsol+U relaxation (28 atoms, 36 k-points, spin-polarised, 6 steps): 3.0 min on 16 vCPUs (Intel Xeon).", "PBEsol+U single point with band energies, 2 runs (28 atoms, 54 k-points, spin-polarised): 2.4 min (bands at 4 k-points) and 6.1 min (bands at 47 k-points) on 16 vCPUs (AMD EPYC).", "PBEsol+U DFPT Γ-point phonons, permittivity and Born charges with their ground state (28 atoms, 54 k-points, spin-polarised): 1.8 h on 32 vCPUs (AMD EPYC).", "Together these used 61 vCPU-hours."]}}